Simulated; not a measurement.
{"formula": "Tl3CoCl5", "space_group": "I4/mcm", "property": "refractive index and optical absorption", "method": {"name": "r²SCAN+U+rVV10 by independent particles, moved to HSE06's gap, without excitons, local fields, phonons or spin–orbit coupling", "program": "dft", "known_error": "We have no test on magnets, and in our tests on 54 other crystals with direct gaps over 1.2 eV, it missed the refractive index measured below the gap by 3% on average."}, "notes": ["In a magnet one shift for all transitions is crude, and those within an ion's own shell, which colour many such crystals, are missing. If p, d or f levels of Tl form a band edge, spin–orbit coupling mixes them, which can brighten a weak or forbidden transition, though not one that parity forbids, and can shrink the spread between polarisations.", "Spin–orbit coupling, which is left out, narrows the band gap by an estimated 0.06 eV, and may move the onsets by as much.", "The onsets share the error of HSE06's gap. In our tests on 44 magnetic insulators of 3d metals, HSE06 missed the measured gap, mostly an edge of absorption, by 0.7 eV on average, and was usually too wide.", "The remaining notes are on the crystal's structure and ground state.", "In our tests on five chlorides and bromides, the gap in r²SCAN with a U was up to 1.5 eV too narrow.", "r²SCAN+U+rVV10 can choose the wrong magnetic order, or give one to a crystal that really has none."], "structure": {"cell": {"a": 8.222, "c": 14.502}, "sites": [["Tl", "4a", 0, 0, 0.25], ["Tl", "8h", 0.1559, 0.6559, 0], ["Co", "4b", 0, 0.5, 0.25], ["Cl", "4c", 0, 0, 0], ["Cl", "16l", 0.1548, 0.6548, 0.3453]], "relaxed_in": "r²SCAN+U+rVV10 (U = 2.3 eV on Co)", "starting_structure": "a measured one from the Crystallography Open Database"}, "values": {"refractive_index_at_long_wavelengths": 2.03, "electronic_permittivity": 4.13, "refractive_index_at_589_nm": 2.1, "refractive_index_at_589_nm_by_polarisation": {"across c": 2.11, "along c": 2.07}, "birefringence_at_long_wavelengths": 0.037, "birefringence_at_589_nm": 0.044, "abbe_number": 22, "onset_of_direct_absorption_at_1_per_μm_eV": 3.67, "onset_above_band_gap_eV": 0.11, "onset_of_direct_absorption_at_10_per_μm_eV": 5.01, "direct_absorption_at_589_nm_per_μm": 0, "efficiency_of_an_ideal_solar_cell_0.5_μm_thick_by_direct_absorption_percent": 0.6}, "ground_state": {"method": "r²SCAN+U+rVV10", "program": "dft", "energy_above_hull_meV_per_atom": 3, "magnetic_order": "antiferromagnetic"}, "notes_on_the_results": {"notes": ["Every transition is moved up by 0.78 eV, which makes the least direct gap 3.60 eV, as in HSE06. The band gap in HSE06 is 3.56 eV, and without phonons nothing is absorbed between the two.", "The transition across r²SCAN+U+rVV10's least direct gap, at Γ, is weak: its Kane energy 2|p|²/m is 0.17 eV, as a mean over polarisations (0.25 across c and 0.00 along c). That is summed over the 2 transitions within about 0.03 eV of the lowest. The first transition at that point whose mean Kane energy is 1 eV or more lies 1.63 eV higher.", "Some polarisation reaches 1 per μm at 3.64 eV, and at 3.73 eV all of them do, a spread of 0.09 eV. By axis, it is first reached at 3.64 eV across c and 3.73 eV along c. In between, the strongest absorption falls back to 1.5 per μm, at 3.73 eV.", "Up to 11 eV, the mean ε₂, smoothed, has peaks of 5.7 at 5.7 eV and 6.7 at 6.9 eV."]}, "run_times": {"this_property": ["HSE06 single point with band energies (18 atoms, 16 k-points, bands at 2 k-points, spin-polarised): 70 s on 16 vCPUs (AMD EPYC).", "r²SCAN+U+rVV10 single point with independent-particle optics, 2 runs (18 atoms, 75 k-points, spin-polarised): 57 s (1 k-point for the optics, 48 empty bands) and 6.8 min (98 empty bands) on 16 vCPUs (AMD EPYC).", "Together these used 2.4 vCPU-hours."]}}